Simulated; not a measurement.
{"formula": "AuGa2", "space_group": "Fm-3m", "property": "the elastic constants, and the bulk, shear and Young's moduli", "method": {"name": "small strains, starting from the crystal as relaxed in r²SCAN+D3", "program": "our DFT code", "run_in": "r²SCAN+D3", "as_run": ["Our DFT code strained the relaxed crystal, in r²SCAN+D3."], "in_general": "The cell is strained slightly along each independent direction, its atoms are relaxed, and the elastic constants are read from the stresses, in the ground state's own method and magnetic order. The moduli are Hill's means for a dense polycrystal at 0 K. They say how a perfect crystal gives at first, and nothing of when it yields or breaks. Our DFT code, VASP or ABINIT gives the forces and stresses, and our own scripts fit the constants to them. Outside our DFT code they also relax the atoms, and they correct VASP's stress for its cutoff."}, "notes": ["Our DFT code strained the relaxed crystal, in r²SCAN+D3."], "values": {"bulk_modulus_in_GPa": 96, "shear_modulus_in_GPa": 19, "Young's_modulus_in_GPa": 54}, "structure": {"cell": {"a": 6.064}, "sites": [["Au", "4a", 0, 0, 0], ["Ga", "8c", 0.25, 0.25, 0.25]], "relaxed_in": "r²SCAN+D3", "starting_structure": "a measured one from the Crystallography Open Database"}, "notes_on_the_results": {"notes": ["Elastic constants in GPa (atoms relaxed under strains of about 2%): C₁₁ = 113, C₁₂ = 87.2, C₄₄ = 24.8.", "A polycrystal, by Hill's mean: bulk modulus 96.0 GPa, shear modulus 19.2 GPa, Young's modulus 54.1 GPa, Poisson's ratio 0.41."]}, "run_times": {"this_calculation": ["Our DFT code, r²SCAN+D3 relaxation in a fixed cell for the elastic constants, 2 runs (3 atoms, 17×17×17 k-mesh, 3 steps): 21 to 25 s each on 16 vCPUs (AMD EPYC)."]}}